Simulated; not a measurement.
{"material": "amorphous Nb₀.₈Hf₀.₂O₂.₄ on Ge", "family": "amorphous insulators on silicon, germanium and other cubic channels", "design": {"channel": "Ge", "host": "Nb", "guest": "Hf", "share": 0.2, "nitrogen": 0}, "what": "one cell of amorphous Nb₀.₈Hf₀.₂O₂.₄", "formula": "Hf6Nb24O72", "method": "Quenched from the melt with the learned potential PET-MAD, which also gave the vibrations, and relaxed with its cell in r²SCAN (our DFT code). The gap with vibrations is from one snapshot, so its difference from the gap at rest is noisy. A gap is at Γ. It passes over one filled level for every 20 anions, and up to as many empty ones that are spread over fewer than ten atoms. Our DFT code is version 0.2.0, and VASP is version 6.6.1, in our patched build r10. PET-MAD gives forces in two ways, as the gradient of its energy and by a quicker direct prediction, which needn't agree with it. This cell was quenched with the gradient, and the glasses in the method's own check against measurements with the direct forces. The optical permittivity is from r²SCAN in VASP.", "check_against_measurements": {"summary": "This method failed its check, against internal photoemission from one group on 12 channels and photoemission from seven groups on silicon. Between channels, a change in the insulator's conduction edge over the channel's valence edge was 0.68 eV off (root mean square), where 0.5 was allowed and predicting no change gives 0.70. A change of insulator was 0.69 eV off for electrons, against 0.64, and 0.87 for holes, against 0.92. Without silica, both were about twice as far off as predicting no change. Against internal photoemission, the conduction edges of insulators other than silica lay 0.5 eV too low on silicon, on average, and 0.5 eV too high on germanium. Barriers for holes were 0.7 eV too high on average, and Al₂O₃'s and HfO₂'s on silicon 0.9 to 2.3 eV too high. Nine of the alloy channels weren't compared, SiGe among them. The channel's gap, which the barrier for electrons subtracts, is unchecked, as are the density, the permittivity and the bonds.", "properties": {}}, "caveats": ["By our own rule, a cell is partly crystallised if its cations' strongest Bragg peak is over half a perfect crystal's. Glassy ones have 0.15 to 0.4 of it, and some lie between.", "The hybrid's gaps of these glasses can miss those of real films by about 2 eV either way. Silica's is 9.9 eV against a measured 8.9 (Afanas'ev and Stesmans, 2000)."], "quench_ps": 13.8, "partly_crystallised": false, "density_g_cm3": 4.579, "optical_permittivity_zz": 4.015, "gap_ev": {"r2scan": 3.498, "hse06": 4.534, "dielectric_dependent_pbe0": 5.29, "dielectric_dependent_pbe0_with_vibrations": 5.292}, "cations": {"Hf": {"anions_around": 6.333, "median_bond_angstrom": 2.108}, "Nb": {"anions_around": 5.5, "median_bond_angstrom": 1.954}}, "largest_force_left_ev_angstrom": 0.032, "structure_from_learned_potential": {"lattice_angstrom": [[11.791, 0.0, 0.0], [0.0, 11.791, 0.0], [0.0, 0.0, 11.791]], "sites_fractional": [["O", 0.8411, 0.2892, 0.3118], ["Nb", 0.1338, 0.6634, 0.314], ["Nb", 0.4683, 0.9703, 0.5445], ["O", 0.6975, 0.162, 0.431], ["Nb", 0.7245, 0.6084, 0.8152], ["O", 0.3334, 0.4344, 0.5325], ["O", 0.5398, 0.8512, 0.008], ["Hf", 0.6823, 0.1364, 0.6065], ["O", 0.057, 0.9854, 0.1318], ["O", 0.788, 0.4435, 0.4567], ["Nb", 0.9556, 0.1094, 0.6068], ["O", 0.5372, 0.4378, 0.1324], ["O", 0.5812, 0.6911, 0.8528], ["O", 0.7217, 0.8787, 0.8177], ["O", 0.0756, 0.7952, 0.4354], ["Nb", 0.3414, 0.8905, 0.3253], ["O", 0.9851, 0.4705, 0.915], ["O", 0.168, 0.9415, 0.9178], ["Nb", 0.2432, 0.5562, 0.5826], ["O", 0.4976, 0.1063, 0.1163], ["O", 0.5368, 0.8338, 0.6668], ["Nb", 0.8933, 0.7567, 0.194], ["O", 0.6067, 0.25, 0.2431], ["O", 0.6834, 0.3089, 0.0378], ["O", 0.676, 0.7732, 0.4798], ["O", 0.3509, 0.5095, 0.2837], ["O", 0.6155, 0.9008, 0.2548], ["O", 0.5251, 0.388, 0.4017], ["O", 0.3576, 0.6634, 0.5972], ["O", 0.4403, 0.3089, 0.7033], ["Nb", 0.4848, 0.3884, 0.5795], ["O", 0.8184, 0.0203, 0.6414], ["Nb", 0.2612, 0.9461, 0.7723], ["O", 0.5242, 0.6706, 0.2234], ["O", 0.3623, 0.288, 0.1405], ["O", 0.2727, 0.7418, 0.3168], ["O", 0.3366, 0.9327, 0.625], ["Nb", 0.8713, 0.4837, 0.3135], ["O", 0.6874, 0.0216, 0.0376], ["Nb", 0.7142, 0.4489, 0.0958], ["O", 0.1538, 0.1765, 0.0107], ["O", 0.92, 0.0258, 0.9301], ["O", 0.1701, 0.4202, 0.0448], ["O", 0.4944, 0.1138, 0.6115], ["O", 0.0074, 0.4181, 0.3539], ["Nb", 0.0726, 0.0365, 0.9936], ["Hf", 0.8021, 0.3978, 0.6214], ["O", 0.8384, 0.2331, 0.6219], ["O", 0.3554, 0.825, 0.8324], ["Nb", 0.5215, 0.2677, 0.0913], ["Nb", 0.7866, 0.9408, 0.9514], ["O", 0.9493, 0.6581, 0.0801], ["Nb", 0.4957, 0.5159, 0.2818], ["O", 0.1225, 0.9092, 0.6949], ["O", 0.3993, 0.0216, 0.4107], ["Nb", 0.9933, 0.2496, 0.3451], ["O", 0.7145, 0.5554, 0.9826], ["O", 0.6372, 0.9753, 0.5463], ["Nb", 0.6175, 0.7516, 0.3283], ["O", 0.0928, 0.6803, 0.6484], ["O", 0.9451, 0.467, 0.6589], ["O", 0.7227, 0.4632, 0.7574], ["O", 0.1319, 0.5785, 0.1865], ["O", 0.3978, 0.9117, 0.1833], ["Nb", 0.042, 0.818, 0.5903], ["Nb", 0.5136, 0.8379, 0.8425], ["O", 0.4833, 0.2501, 0.9414], ["O", 0.8744, 0.6512, 0.813], ["Hf", 0.728, 0.8551, 0.6325], ["O", 0.7492, 0.7037, 0.25], ["Nb", 0.208, 0.2891, 0.1122], ["Hf", 0.5327, 0.6825, 0.5711], ["O", 0.9397, 0.63, 0.3142], ["Hf", 0.4827, 0.1637, 0.7922], ["Nb", 0.6728, 0.3023, 0.3733], ["Nb", 0.0613, 0.5543, 0.0238], ["O", 0.6458, 0.1724, 0.7648], ["O", 0.1971, 0.9579, 0.3229], ["O", 0.8268, 0.8345, 0.0568], ["O", 0.5141, 0.9961, 0.8338], ["Nb", 0.0324, 0.9412, 0.3331], ["O", 0.6912, 0.6807, 0.6682], ["O", 0.1545, 0.5762, 0.4486], ["Nb", 0.5493, 0.9582, 0.1221], ["O", 0.6988, 0.4666, 0.2661], ["O", 0.987, 0.0939, 0.3074], ["O", 0.0366, 0.1195, 0.7275], ["O", 0.6383, 0.3139, 0.5657], ["Hf", 0.0276, 0.5596, 0.7696], ["O", 0.8906, 0.8062, 0.6136], ["O", 0.5319, 0.5228, 0.6359], ["O", 0.8723, 0.4556, 0.1496], ["O", 0.4659, 0.8221, 0.4328], ["O", 0.022, 0.2212, 0.4948], ["O", 0.3102, 0.0892, 0.7926], ["O", 0.1225, 0.638, 0.9136], ["O", 0.0563, 0.7923, 0.2306], ["O", 0.1254, 0.265, 0.2425], ["O", 0.0109, 0.9844, 0.5009], ["O", 0.5531, 0.611, 0.417], ["O", 0.885, 0.8903, 0.2906], ["O", 0.1816, 0.4967, 0.7136]]}, "structure_after_r2scan": {"lattice_angstrom": [[11.555, -0.129, -0.189], [-0.129, 12.213, 0.041], [-0.189, 0.041, 11.445]], "sites_fractional": [["O", 0.8483, 0.2892, 0.3025], ["Nb", 0.127, 0.6766, 0.32], ["Nb", 0.4668, 0.9657, 0.5324], ["O", 0.7183, 0.1656, 0.4323], ["Nb", 0.7275, 0.6004, 0.8152], ["O", 0.3345, 0.4403, 0.536], ["O", 0.5662, 0.867, 0.9951], ["Hf", 0.685, 0.1285, 0.6068], ["O", 0.0443, 0.0019, 0.0962], ["O", 0.8005, 0.4257, 0.4635], ["Nb", 0.9624, 0.1042, 0.6235], ["O", 0.5421, 0.4355, 0.1295], ["O", 0.5744, 0.6832, 0.8473], ["O", 0.7031, 0.884, 0.809], ["O", 0.0833, 0.8033, 0.4461], ["Nb", 0.3327, 0.8974, 0.3005], ["O", 0.9727, 0.4644, 0.9188], ["O", 0.1943, 0.9693, 0.9187], ["Nb", 0.2462, 0.5559, 0.5917], ["O", 0.4945, 0.1116, 0.1311], ["O", 0.5348, 0.8297, 0.6585], ["Nb", 0.881, 0.7658, 0.1887], ["O", 0.6116, 0.2564, 0.2444], ["O", 0.6858, 0.3131, 0.0346], ["O", 0.6713, 0.7707, 0.4784], ["O", 0.3491, 0.4968, 0.2757], ["O", 0.6106, 0.9038, 0.2496], ["O", 0.533, 0.3917, 0.4014], ["O", 0.3638, 0.6587, 0.6087], ["O", 0.451, 0.3032, 0.6971], ["Nb", 0.4892, 0.3899, 0.5745], ["O", 0.8237, 0.0169, 0.6411], ["Nb", 0.2884, 0.9595, 0.7798], ["O", 0.515, 0.6655, 0.2146], ["O", 0.362, 0.293, 0.128], ["O", 0.2699, 0.7495, 0.3064], ["O", 0.3361, 0.9315, 0.6144], ["Nb", 0.8878, 0.4816, 0.3213], ["O", 0.6841, 0.0441, 0.0396], ["Nb", 0.7201, 0.447, 0.0967], ["O", 0.1382, 0.1951, 0.9983], ["O", 0.9017, 0.0211, 0.9095], ["O", 0.1544, 0.4243, 0.0623], ["O", 0.4961, 0.109, 0.5963], ["O", 0.02, 0.4101, 0.3653], ["Nb", 0.0693, 0.0534, 0.9585], ["Hf", 0.8129, 0.3823, 0.6341], ["O", 0.8469, 0.223, 0.6466], ["O", 0.3552, 0.8073, 0.8338], ["Nb", 0.5222, 0.2648, 0.0901], ["Nb", 0.7668, 0.9523, 0.9478], ["O", 0.9279, 0.6613, 0.0845], ["Nb", 0.4956, 0.5135, 0.2754], ["O", 0.1389, 0.9009, 0.7092], ["O", 0.3999, 0.0185, 0.3901], ["Nb", 0.9974, 0.244, 0.3487], ["O", 0.7128, 0.556, 0.9854], ["O", 0.6389, 0.9732, 0.5405], ["Nb", 0.6008, 0.7542, 0.3239], ["O", 0.0948, 0.6761, 0.6599], ["O", 0.9563, 0.4603, 0.6607], ["O", 0.7309, 0.4589, 0.7607], ["O", 0.1201, 0.5846, 0.1975], ["O", 0.3901, 0.9142, 0.1532], ["Nb", 0.0524, 0.8145, 0.6072], ["Nb", 0.5119, 0.8215, 0.8366], ["O", 0.4852, 0.2344, 0.9365], ["O", 0.8775, 0.6451, 0.8165], ["Hf", 0.7306, 0.8558, 0.63], ["O", 0.7392, 0.7145, 0.2503], ["Nb", 0.2017, 0.2931, 0.1104], ["Hf", 0.5384, 0.6751, 0.5757], ["O", 0.9356, 0.6287, 0.3272], ["Hf", 0.4766, 0.1561, 0.7812], ["Nb", 0.6853, 0.303, 0.3799], ["Nb", 0.0385, 0.5486, 0.0393], ["O", 0.6457, 0.1401, 0.7718], ["O", 0.1882, 0.9591, 0.3037], ["O", 0.8203, 0.852, 0.059], ["O", 0.4629, 0.9873, 0.8217], ["Nb", 0.0238, 0.9436, 0.3476], ["O", 0.6968, 0.6827, 0.671], ["O", 0.1557, 0.5879, 0.4551], ["Nb", 0.549, 0.9698, 0.1173], ["O", 0.7126, 0.4684, 0.2688], ["O", 0.9892, 0.0921, 0.3115], ["O", 0.0428, 0.1043, 0.7566], ["O", 0.6445, 0.3058, 0.5678], ["Hf", 0.0341, 0.5557, 0.7785], ["O", 0.897, 0.8121, 0.6298], ["O", 0.5434, 0.5175, 0.6369], ["O", 0.8879, 0.4595, 0.1493], ["O", 0.4618, 0.8271, 0.4135], ["O", 0.0213, 0.2135, 0.5052], ["O", 0.3001, 0.1075, 0.7615], ["O", 0.1105, 0.6311, 0.9327], ["O", 0.0442, 0.8001, 0.2326], ["O", 0.1312, 0.2588, 0.2491], ["O", 0.0179, 0.9864, 0.5158], ["O", 0.5459, 0.6122, 0.4151], ["O", 0.8768, 0.8923, 0.3061], ["O", 0.191, 0.4987, 0.7292]]}, "run_times": ["r²SCAN and HSE06 on the channel's crystal in our DFT code (8 atoms): 44 s on 16 vCPUs (Intel Xeon).", "melt and quench of the insulator on the channel with PET-MAD, 10 runs (223 atoms): 582 to 1,349 s each on 16 vCPUs (AMD EPYC, Intel Xeon).", "r²SCAN relaxation of the stack in our DFT code, 10 runs (223 atoms): 328 to 590 s each on 16 vCPUs (AMD EPYC, Intel Xeon).", "melt, quench and vibrations of the glass with PET-MAD, on its energy's gradient, 6 runs (102 atoms): 3,603 to 4,443 s each on 4 vCPUs (AMD EPYC).", "r²SCAN relaxation of the glass in our DFT code, 6 runs (102 atoms): 138 to 469 s each on 16 vCPUs (AMD EPYC, Intel Xeon).", "levels of the glass in our DFT code, once with HSE06 and twice with dielectric-dependent PBE0, 6 runs (102 atoms): 282 to 791 s each on 16 vCPUs (AMD EPYC, Intel Xeon)."]}